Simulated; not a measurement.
{"material": "amorphous Al₀.₅Sn₀.₅O₁.₀₇N₀.₄₆ on Si", "family": "amorphous insulators on silicon, germanium and other cubic channels", "design": {"channel": "Si", "host": "Al", "guest": "Sn", "share": 0.5, "nitrogen": 0.3}, "what": "one periodic stack of amorphous Al₀.₅Sn₀.₅O₁.₀₇N₀.₄₆ and Si(001), with two interfaces", "formula": "Al27Sn27N29O67Si88", "method": "A stack is periodic, with two abrupt interfaces on Si(001), and has no native oxide, interlayer, hydrogen or fixed charge. The insulator has just enough extra anions to take the electrons of the faces' cut bonds. The insulator was melted and quenched between the faces by the learned potential PET-MAD, with every mass set to 25 u, under restraints that keep the channel whole, its back bonds free of anions, the anions apart and the film unpolarised. Then r²SCAN relaxed it for up to about eight steps at one k-point, with the channel's inner planes held, and lined up the two sides by the potentials at their atoms. The insulator's edges are medians over 6 cells of the glass alone, which PET-MAD quenched and r²SCAN relaxed. They are from PBE0 with 1/ε∞ of exact exchange, in one snapshot of PET-MAD's zero-point and 300 K vibrations. The channel's edges are HSE06's at r²SCAN's lattice, with the valence edge raised as spin–orbit coupling raises r²SCAN's. The code is our DFT code, but for the channel's lattice and spin–orbit shift and the glass's ε∞, which are VASP's.", "check_against_measurements": {"summary": "This method failed its check, against internal photoemission from one group on 12 channels and photoemission from seven groups on silicon. Between channels, a change in the insulator's conduction edge over the channel's valence edge was 0.68 eV off (root mean square), where 0.5 was allowed and predicting no change gives 0.70. A change of insulator was 0.69 eV off for electrons, against 0.64, and 0.87 for holes, against 0.92. Without silica, both were about twice as far off as predicting no change. Against internal photoemission, the conduction edges of insulators other than silica lay 0.5 eV too low on silicon, on average, and 0.5 eV too high on germanium. Barriers for holes were 0.7 eV too high on average, and Al₂O₃'s and HfO₂'s on silicon 0.9 to 2.3 eV too high. Nine of the alloy channels weren't compared, SiGe among them. The channel's gap, which the barrier for electrons subtracts, is unchecked, as are the density, the permittivity and the bonds.", "properties": {}}, "caveats": ["The potential feels no long-range field, and it sets where the ions near the interface end up, and so the interface's dipole. Melting eight pairs again in r²SCAN moved their mean barriers by up to 0.7 eV, and the standard errors leave that out.", "A stack has a gap if r²SCAN gives it over 0.3 eV at its one k-point. The others are averaged in, and the mean is unsound if they are the majority.", "By our own rule, a cell is partly crystallised if its cations' strongest Bragg peak is over half a perfect crystal's. Glassy ones have 0.15 to 0.4 of it, and some lie between.", "The hybrid's gaps of these glasses can miss those of real films by about 2 eV either way. Silica's is 9.9 eV against a measured 8.9 (Afanas'ev and Stesmans, 2000)."], "against_photoemission": "This very pair wasn't compared. In the check's Al₂O₃ on Si, the insulator's conduction edge over the channel's valence edge is 1.37 eV below the median of 4 series of measurements (whose values span 0.6 eV), and the barrier for holes is 1.87 eV above the median of 6 series of measurements (whose values span 1.0 eV). In the check's Al₂Hf₂O₇ on Si, the insulator's conduction edge over the channel's valence edge is 0.76 eV below one group's measured value, and the barrier for holes is 1.77 eV above one group's measured value. In the check's AlLaO₃ on Si, the insulator's conduction edge over the channel's valence edge is within 0.1 eV of one group's measured value, and the barrier for holes is 0.36 eV above what follows from that group's gap of the insulator. Nitrogen moves the valence edge, and this design may miss by another amount.", "this_stack": {"electron_barrier_ev": null, "hole_barrier_ev": null, "r2scan_gap_at_one_k_point_ev": 0.018}, "mean_of_all_stacks": {"electron_barrier_ev": null, "hole_barrier_ev": null, "percent_with_a_gap": 10.0}, "partly_crystallised": false, "strongest_bragg_peak_of_the_cations": 0.311, "mean_atom_of_the_channel_faces": {"bonds_to_insulator_anions": 2.125, "bonds_to_insulator_cations": 0.062, "bonds_along_the_face": 0.0, "share_with_under_four_bonds": 0.0}, "largest_force_left_ev_angstrom": 0.753, "quench_ps": 13.8, "structure_from_learned_potential": {"lattice_angstrom": [[10.88, 0.0, 0.0], [0.0, 10.88, 0.0], [0.0, 0.0, 33.442]], "sites_fractional": [["Si", 0.9628, 0.9605, 0.4066], ["Si", 0.2713, 0.2672, 0.4069], ["Si", 0.0109, 0.5086, 0.4002], ["Si", 0.2113, 0.7187, 0.4146], ["Si", 0.5416, 0.0122, 0.4116], ["Si", 0.7522, 0.219, 0.4202], ["Si", 0.5051, 0.4403, 0.4135], ["Si", 0.758, 0.751, 0.4025], ["Si", 0.1357, 0.3743, 0.3633], ["Si", 0.3849, 0.1186, 0.3699], ["Si", 0.1228, 0.8694, 0.3695], ["Si", 0.3647, 0.642, 0.3682], ["Si", 0.6404, 0.3503, 0.3693], ["Si", 0.8779, 0.1235, 0.3692], ["Si", 0.6277, 0.8764, 0.3641], ["Si", 0.8714, 0.6187, 0.3614], ["Si", 0.0016, 0.2478, 0.3266], ["Si", 0.2514, 0.9979, 0.3287], ["Si", 0.0007, 0.7501, 0.325], ["Si", 0.2542, 0.5049, 0.3246], ["Si", 0.5013, 0.2452, 0.3267], ["Si", 0.7532, 0.0044, 0.3255], ["Si", 0.4974, 0.7547, 0.3254], ["Si", 0.7433, 0.4906, 0.3256], ["Si", 0.125, 0.125, 0.2847], ["Si", 0.375, 0.375, 0.2847], ["Si", 0.125, 0.625, 0.2847], ["Si", 0.375, 0.875, 0.2847], ["Si", 0.625, 0.125, 0.2847], ["Si", 0.875, 0.375, 0.2847], ["Si", 0.625, 0.625, 0.2847], ["Si", 0.875, 0.875, 0.2847], ["Si", 0.0, 0.0, 0.244], ["Si", 0.25, 0.25, 0.244], ["Si", 0.0, 0.5, 0.244], ["Si", 0.25, 0.75, 0.244], ["Si", 0.5, 0.0, 0.244], ["Si", 0.75, 0.25, 0.244], ["Si", 0.5, 0.5, 0.244], ["Si", 0.75, 0.75, 0.244], ["Si", 0.125, 0.375, 0.2033], ["Si", 0.375, 0.125, 0.2033], ["Si", 0.125, 0.875, 0.2033], ["Si", 0.375, 0.625, 0.2033], ["Si", 0.625, 0.375, 0.2033], ["Si", 0.875, 0.125, 0.2033], ["Si", 0.625, 0.875, 0.2033], ["Si", 0.875, 0.625, 0.2033], ["Si", 0.0, 0.25, 0.1627], ["Si", 0.25, 0.0, 0.1627], ["Si", 0.0, 0.75, 0.1627], ["Si", 0.25, 0.5, 0.1627], ["Si", 0.5, 0.25, 0.1627], ["Si", 0.75, 0.0, 0.1627], ["Si", 0.5, 0.75, 0.1627], ["Si", 0.75, 0.5, 0.1627], ["Si", 0.125, 0.125, 0.122], ["Si", 0.375, 0.375, 0.122], ["Si", 0.125, 0.625, 0.122], ["Si", 0.375, 0.875, 0.122], ["Si", 0.625, 0.125, 0.122], ["Si", 0.875, 0.375, 0.122], ["Si", 0.625, 0.625, 0.122], ["Si", 0.875, 0.875, 0.122], ["Si", 0.9969, 0.001, 0.0802], ["Si", 0.257, 0.2457, 0.0796], ["Si", 0.0025, 0.4953, 0.081], ["Si", 0.2515, 0.7508, 0.0788], ["Si", 0.496, 0.0043, 0.0816], ["Si", 0.7514, 0.2551, 0.0795], ["Si", 0.4979, 0.5027, 0.082], ["Si", 0.7559, 0.7475, 0.0822], ["Si", 0.1276, 0.368, 0.0405], ["Si", 0.3753, 0.119, 0.0353], ["Si", 0.1186, 0.8733, 0.039], ["Si", 0.3993, 0.6402, 0.0377], ["Si", 0.621, 0.3851, 0.0401], ["Si", 0.8773, 0.1294, 0.0382], ["Si", 0.6402, 0.8906, 0.0475], ["Si", 0.8761, 0.6186, 0.0406], ["Si", 0.0264, 0.2288, 0.9978], ["Si", 0.2217, 0.0083, 0.9957], ["Si", 0.0161, 0.7219, 0.9992], ["Si", 0.2094, 0.498, 0.9914], ["Si", 0.5307, 0.231, 0.9996], ["Si", 0.737, 0.0163, 0.9988], ["Si", 0.5451, 0.7649, 0.0026], ["Si", 0.7188, 0.5381, 0.9997], ["O", 0.1725, 0.2001, 0.6748], ["O", 0.9247, 0.4231, 0.8094], ["O", 0.4225, 0.2347, 0.8114], ["N", 0.3836, 0.3536, 0.4304], ["Al", 0.6423, 0.5932, 0.4784], ["Al", 0.0973, 0.086, 0.767], ["Al", 0.1476, 0.2236, 0.4897], ["O", 0.4975, 0.5507, 0.9263], ["O", 0.0946, 0.8413, 0.5238], ["Sn", 0.6111, 0.8001, 0.7206], ["O", 0.0444, 0.238, 0.7482], ["Sn", 0.3105, 0.4467, 0.7387], ["O", 0.8263, 0.7935, 0.5637], ["Al", 0.17, 0.135, 0.8702], ["N", 0.2577, 0.0323, 0.7477], ["Sn", 0.0953, 0.6415, 0.6997], ["O", 0.1267, 0.1217, 0.9873], ["N", 0.518, 0.3177, 0.8807], ["O", 0.4197, 0.4062, 0.6905], ["Sn", 0.9867, 0.9033, 0.8392], ["O", 0.0821, 0.1592, 0.5859], ["O", 0.9635, 0.7406, 0.9534], ["Sn", 0.4256, 0.3984, 0.8352], ["Sn", 0.4002, 0.8134, 0.4831], ["O", 0.4703, 0.9247, 0.4437], ["O", 0.0137, 0.2843, 0.5122], ["O", 0.1649, 0.7099, 0.9099], ["Sn", 0.2252, 0.9884, 0.5535], ["N", 0.3045, 0.5278, 0.8585], ["O", 0.1498, 0.07, 0.507], ["N", 0.6686, 0.255, 0.6524], ["O", 0.0359, 0.5642, 0.508], ["O", 0.8555, 0.9891, 0.612], ["O", 0.346, 0.5521, 0.0004], ["N", 0.6244, 0.6182, 0.7265], ["Al", 0.2924, 0.8624, 0.7512], ["O", 0.1748, 0.2176, 0.4395], ["O", 0.5704, 0.4605, 0.4578], ["N", 0.3535, 0.1189, 0.5789], ["Sn", 0.3364, 0.6144, 0.9112], ["O", 0.3389, 0.588, 0.6259], ["Al", 0.3134, 0.1594, 0.7855], ["Sn", 0.3752, 0.02, 0.6312], ["Sn", 0.6664, 0.012, 0.8571], ["N", 0.8225, 0.6684, 0.8954], ["O", 0.7278, 0.4098, 0.8878], ["Al", 0.3074, 0.443, 0.648], ["O", 0.6913, 0.0179, 0.5292], ["Sn", 0.4421, 0.3374, 0.4895], ["Al", 0.8243, 0.5062, 0.9124], ["O", 0.7403, 0.9028, 0.7425], ["Sn", 0.2179, 0.6418, 0.8205], ["N", 0.8012, 0.8877, 0.8445], ["O", 0.9783, 0.9486, 0.6909], ["O", 0.8634, 0.8508, 0.4154], ["Al", 0.4961, 0.8863, 0.9169], ["Al", 0.5823, 0.4127, 0.9227], ["Al", 0.9604, 0.1885, 0.5527], ["O", 0.769, 0.6353, 0.8117], ["Sn", 0.6098, 0.5735, 0.7838], ["Sn", 0.9389, 0.5999, 0.7953], ["O", 0.1226, 0.6179, 0.9936], ["N", 0.1175, 0.9715, 0.8765], ["O", 0.001, 0.3003, 0.9564], ["O", 0.2283, 0.738, 0.7264], ["O", 0.503, 0.2827, 0.9538], ["Al", 0.4503, 0.1874, 0.9073], ["O", 0.7856, 0.5263, 0.6157], ["O", 0.6306, 0.7756, 0.6617], ["Sn", 0.6108, 0.5644, 0.6609], ["Al", 0.2135, 0.8719, 0.9085], ["N", 0.7891, 0.2663, 0.4679], ["N", 0.1641, 0.1621, 0.8135], ["O", 0.4614, 0.8511, 0.7519], ["O", 0.8395, 0.2709, 0.5724], ["N", 0.184, 0.9271, 0.6105], ["Sn", 0.0757, 0.3271, 0.8107], ["O", 0.9247, 0.0354, 0.5339], ["O", 0.3663, 0.807, 0.8964], ["O", 0.7312, 0.1736, 0.8443], ["O", 0.1661, 0.4868, 0.7856], ["N", 0.3899, 0.9078, 0.5346], ["O", 0.1037, 0.6153, 0.4162], ["O", 0.3049, 0.7996, 0.8034], ["Sn", 0.5105, 0.0503, 0.546], ["Sn", 0.8138, 0.3427, 0.6259], ["Sn", 0.753, 0.6287, 0.5661], ["O", 0.998, 0.9998, 0.451], ["Sn", 0.3324, 0.3087, 0.5723], ["O", 0.2154, 0.4551, 0.9438], ["N", 0.4386, 0.4339, 0.542], ["Al", 0.2931, 0.1461, 0.7065], ["O", 0.3004, 0.2643, 0.7439], ["Sn", 0.9164, 0.8627, 0.7392], ["O", 0.6102, 0.4161, 0.8132], ["Sn", 0.7647, 0.7835, 0.9407], ["N", 0.7549, 0.5348, 0.5145], ["O", 0.7366, 0.4637, 0.9566], ["N", 0.9686, 0.312, 0.6566], ["N", 0.538, 0.1931, 0.5092], ["N", 0.0092, 0.9534, 0.7809], ["Al", 0.6845, 0.1453, 0.4886], ["O", 0.4885, 0.8475, 0.9671], ["O", 0.5635, 0.7122, 0.8229], ["O", 0.2588, 0.6788, 0.5537], ["N", 0.5795, 0.6835, 0.5862], ["O", 0.3961, 0.8323, 0.6341], ["Al", 0.6663, 0.3142, 0.8514], ["O", 0.2486, 0.938, 0.9546], ["Al", 0.0846, 0.3767, 0.9196], ["O", 0.2984, 0.1589, 0.8992], ["O", 0.9879, 0.5034, 0.9097], ["N", 0.2451, 0.7306, 0.4647], ["Al", 0.0664, 0.3091, 0.7005], ["O", 0.6255, 0.8158, 0.8948], ["Sn", 0.2358, 0.7358, 0.6141], ["O", 0.0937, 0.2901, 0.8748], ["N", 0.174, 0.464, 0.6955], ["N", 0.6639, 0.678, 0.9839], ["Al", 0.81, 0.9511, 0.5606], ["O", 0.6958, 0.6879, 0.4408], ["O", 0.4159, 0.5166, 0.7817], ["Al", 0.5041, 0.2799, 0.6618], ["O", 0.4289, 0.3518, 0.622], ["O", 0.5122, 0.6735, 0.501], ["Al", 0.5519, 0.8171, 0.6173], ["N", 0.7865, 0.9541, 0.9571], ["O", 0.202, 0.3687, 0.6117], ["Al", 0.0984, 0.2511, 0.6277], ["N", 0.6529, 0.0989, 0.4337], ["O", 0.5182, 0.9707, 0.8259], ["O", 0.5642, 0.9786, 0.605], ["Al", 0.0039, 0.667, 0.902], ["N", 0.0398, 0.6975, 0.8389], ["N", 0.4317, 0.1272, 0.6764], ["Sn", 0.9019, 0.4301, 0.493], ["Sn", 0.4376, 0.6075, 0.5565], ["Al", 0.4695, 0.8345, 0.8071], ["O", 0.5337, 0.0441, 0.9048], ["Sn", 0.0038, 0.8986, 0.6348], ["Al", 0.7196, 0.7386, 0.854], ["N", 0.07, 0.7167, 0.6441], ["O", 0.4658, 0.5751, 0.3977], ["O", 0.9403, 0.4397, 0.4352], ["N", 0.9517, 0.6735, 0.7385], ["Sn", 0.7069, 0.0673, 0.6608], ["Al", 0.0259, 0.9662, 0.4994], ["O", 0.6352, 0.1273, 0.9924], ["O", 0.2738, 0.2827, 0.5144], ["Al", 0.1396, 0.6854, 0.5105]]}, "structure_after_r2scan": {"lattice_angstrom": [[10.88, 0.0, 0.0], [0.0, 10.88, 0.0], [0.0, 0.0, 33.442]], "sites_fractional": [["Si", 0.9596, 0.962, 0.4063], ["Si", 0.2683, 0.266, 0.4067], ["Si", 0.0068, 0.5082, 0.3999], ["Si", 0.2083, 0.7164, 0.4131], ["Si", 0.5381, 0.0113, 0.412], ["Si", 0.7473, 0.2225, 0.4194], ["Si", 0.502, 0.4415, 0.414], ["Si", 0.7564, 0.7508, 0.4031], ["Si", 0.133, 0.3737, 0.363], ["Si", 0.3824, 0.117, 0.3696], ["Si", 0.1207, 0.8706, 0.37], ["Si", 0.3637, 0.6411, 0.3683], ["Si", 0.638, 0.3523, 0.3699], ["Si", 0.875, 0.1252, 0.3698], ["Si", 0.6248, 0.8754, 0.3641], ["Si", 0.8686, 0.6193, 0.3606], ["Si", 0.9997, 0.2468, 0.3265], ["Si", 0.2496, 0.9968, 0.3284], ["Si", 0.0002, 0.7503, 0.3253], ["Si", 0.2538, 0.5046, 0.3251], ["Si", 0.5011, 0.2448, 0.3272], ["Si", 0.7519, 0.0039, 0.3261], ["Si", 0.4959, 0.7529, 0.3254], ["Si", 0.7416, 0.49, 0.3256], ["Si", 0.125, 0.125, 0.2847], ["Si", 0.375, 0.375, 0.2847], ["Si", 0.125, 0.625, 0.2847], ["Si", 0.375, 0.875, 0.2847], ["Si", 0.625, 0.125, 0.2847], ["Si", 0.875, 0.375, 0.2847], ["Si", 0.625, 0.625, 0.2847], ["Si", 0.875, 0.875, 0.2847], ["Si", 0.0, 0.0, 0.244], ["Si", 0.25, 0.25, 0.244], ["Si", 0.0, 0.5, 0.244], ["Si", 0.25, 0.75, 0.244], ["Si", 0.5, 0.0, 0.244], ["Si", 0.75, 0.25, 0.244], ["Si", 0.5, 0.5, 0.244], ["Si", 0.75, 0.75, 0.244], ["Si", 0.125, 0.375, 0.2033], ["Si", 0.375, 0.125, 0.2033], ["Si", 0.125, 0.875, 0.2033], ["Si", 0.375, 0.625, 0.2033], ["Si", 0.625, 0.375, 0.2033], ["Si", 0.875, 0.125, 0.2033], ["Si", 0.625, 0.875, 0.2033], ["Si", 0.875, 0.625, 0.2033], ["Si", 0.0, 0.25, 0.1627], ["Si", 0.25, 0.0, 0.1627], ["Si", 0.0, 0.75, 0.1627], ["Si", 0.25, 0.5, 0.1627], ["Si", 0.5, 0.25, 0.1627], ["Si", 0.75, 0.0, 0.1627], ["Si", 0.5, 0.75, 0.1627], ["Si", 0.75, 0.5, 0.1627], ["Si", 0.125, 0.125, 0.122], ["Si", 0.375, 0.375, 0.122], ["Si", 0.125, 0.625, 0.122], ["Si", 0.375, 0.875, 0.122], ["Si", 0.625, 0.125, 0.122], ["Si", 0.875, 0.375, 0.122], ["Si", 0.625, 0.625, 0.122], ["Si", 0.875, 0.875, 0.122], ["Si", 0.9959, 0.0009, 0.0803], ["Si", 0.2539, 0.2469, 0.0796], ["Si", 0.0007, 0.4966, 0.0814], ["Si", 0.2493, 0.7506, 0.0789], ["Si", 0.4938, 0.0069, 0.0818], ["Si", 0.7494, 0.2551, 0.0798], ["Si", 0.4968, 0.5035, 0.0822], ["Si", 0.7532, 0.7501, 0.0826], ["Si", 0.1212, 0.3671, 0.0405], ["Si", 0.3719, 0.1207, 0.0352], ["Si", 0.1155, 0.8718, 0.039], ["Si", 0.3914, 0.6357, 0.0383], ["Si", 0.6192, 0.3851, 0.0403], ["Si", 0.8727, 0.1276, 0.0385], ["Si", 0.634, 0.8898, 0.0474], ["Si", 0.8739, 0.6214, 0.0419], ["Si", 0.021, 0.227, 0.9975], ["Si", 0.2182, 0.0086, 0.9968], ["Si", 0.0117, 0.7208, 0.9992], ["Si", 0.2017, 0.4947, 0.9905], ["Si", 0.5262, 0.2336, 0.9997], ["Si", 0.7297, 0.0175, 0.9982], ["Si", 0.5359, 0.7619, 0.0028], ["Si", 0.7203, 0.5389, 0.0018], ["O", 0.171, 0.197, 0.6739], ["O", 0.9378, 0.4276, 0.8052], ["O", 0.4181, 0.2323, 0.8115], ["N", 0.3812, 0.3522, 0.4302], ["Al", 0.6374, 0.5947, 0.4788], ["Al", 0.0959, 0.0759, 0.7669], ["Al", 0.1425, 0.2162, 0.4889], ["O", 0.4826, 0.5591, 0.928], ["O", 0.0776, 0.8297, 0.5202], ["Sn", 0.6092, 0.8035, 0.7212], ["O", 0.0443, 0.2268, 0.7471], ["Sn", 0.3115, 0.4319, 0.7388], ["O", 0.8252, 0.7962, 0.5734], ["Al", 0.1615, 0.1303, 0.8708], ["N", 0.2529, 0.0257, 0.746], ["Sn", 0.0927, 0.6373, 0.7], ["O", 0.1221, 0.1206, 0.9881], ["N", 0.4901, 0.3268, 0.88], ["O", 0.4216, 0.407, 0.6889], ["Sn", 0.9762, 0.9039, 0.8406], ["O", 0.0815, 0.1585, 0.5842], ["O", 0.9538, 0.7394, 0.954], ["Sn", 0.4005, 0.4019, 0.8315], ["Sn", 0.392, 0.8103, 0.4821], ["O", 0.4725, 0.9264, 0.4461], ["O", 0.0092, 0.2788, 0.5109], ["O", 0.1572, 0.7119, 0.9131], ["Sn", 0.2166, 0.9879, 0.5544], ["N", 0.3004, 0.5484, 0.8548], ["O", 0.1436, 0.0625, 0.5066], ["N", 0.6669, 0.2486, 0.6506], ["O", 0.0329, 0.5537, 0.5071], ["O", 0.8423, 0.0029, 0.6122], ["O", 0.3387, 0.5445, 0.002], ["N", 0.6328, 0.621, 0.728], ["Al", 0.29, 0.859, 0.75], ["O", 0.1732, 0.2129, 0.439], ["O", 0.566, 0.4606, 0.4587], ["N", 0.3487, 0.1142, 0.5785], ["Sn", 0.3277, 0.6259, 0.9082], ["O", 0.3331, 0.584, 0.6233], ["Al", 0.3127, 0.1519, 0.785], ["Sn", 0.3798, 0.0157, 0.6302], ["Sn", 0.6553, 0.0121, 0.8585], ["N", 0.808, 0.6671, 0.8967], ["O", 0.7021, 0.4131, 0.8913], ["Al", 0.3059, 0.4401, 0.6473], ["O", 0.6845, 0.0136, 0.5287], ["Sn", 0.4369, 0.3357, 0.4893], ["Al", 0.8128, 0.5046, 0.9132], ["O", 0.7376, 0.9042, 0.7432], ["Sn", 0.196, 0.6512, 0.8164], ["N", 0.7906, 0.8916, 0.8448], ["O", 0.9561, 0.9354, 0.6864], ["O", 0.8607, 0.8512, 0.4154], ["Al", 0.4856, 0.8905, 0.9174], ["Al", 0.5558, 0.4172, 0.9217], ["Al", 0.957, 0.1857, 0.5518], ["O", 0.7703, 0.6342, 0.8121], ["Sn", 0.6103, 0.5711, 0.7852], ["Sn", 0.947, 0.6087, 0.7978], ["O", 0.1182, 0.6173, 0.9932], ["N", 0.1024, 0.9726, 0.8789], ["O", 0.9925, 0.2934, 0.9555], ["O", 0.2268, 0.7434, 0.7211], ["O", 0.4953, 0.285, 0.9537], ["Al", 0.436, 0.1905, 0.9071], ["O", 0.7906, 0.5234, 0.6152], ["O", 0.6164, 0.7686, 0.6624], ["Sn", 0.6165, 0.5598, 0.668], ["Al", 0.2024, 0.8752, 0.9099], ["N", 0.7832, 0.2678, 0.4679], ["N", 0.1615, 0.1481, 0.8135], ["O", 0.4591, 0.8468, 0.7515], ["O", 0.8388, 0.2721, 0.5715], ["N", 0.1626, 0.9148, 0.6077], ["Sn", 0.0734, 0.3128, 0.8099], ["O", 0.9188, 0.0316, 0.5344], ["O", 0.3559, 0.8155, 0.8956], ["O", 0.7141, 0.1776, 0.8486], ["O", 0.2069, 0.4215, 0.7902], ["N", 0.3797, 0.9059, 0.5334], ["O", 0.0986, 0.6151, 0.4154], ["O", 0.299, 0.8091, 0.8024], ["Sn", 0.5024, 0.0449, 0.5437], ["Sn", 0.8119, 0.3406, 0.6254], ["Sn", 0.7509, 0.6271, 0.5673], ["O", 0.9888, 0.0055, 0.451], ["Sn", 0.3253, 0.3047, 0.5718], ["O", 0.2033, 0.4486, 0.9437], ["N", 0.427, 0.4319, 0.5412], ["Al", 0.2904, 0.1362, 0.7051], ["O", 0.3144, 0.2502, 0.7412], ["Sn", 0.9125, 0.8585, 0.7383], ["O", 0.6034, 0.4151, 0.8137], ["Sn", 0.7519, 0.7803, 0.9419], ["N", 0.7531, 0.5387, 0.5146], ["O", 0.7501, 0.4659, 0.9605], ["N", 0.9651, 0.3061, 0.6565], ["N", 0.5341, 0.1924, 0.5095], ["N", 0.0036, 0.9463, 0.7809], ["Al", 0.6799, 0.1458, 0.4879], ["O", 0.482, 0.8441, 0.967], ["O", 0.5616, 0.7131, 0.8224], ["O", 0.2519, 0.6749, 0.5519], ["N", 0.5755, 0.68, 0.5847], ["O", 0.3854, 0.8283, 0.6307], ["Al", 0.6432, 0.3167, 0.8536], ["O", 0.2447, 0.9385, 0.9557], ["Al", 0.0737, 0.3744, 0.9189], ["O", 0.286, 0.154, 0.9011], ["O", 0.9769, 0.5013, 0.908], ["N", 0.241, 0.7251, 0.4634], ["Al", 0.0646, 0.3038, 0.7005], ["O", 0.6148, 0.8213, 0.8945], ["Sn", 0.2235, 0.7293, 0.6125], ["O", 0.087, 0.287, 0.8738], ["N", 0.1723, 0.4585, 0.6966], ["N", 0.6554, 0.6748, 0.9857], ["Al", 0.8017, 0.9539, 0.5619], ["O", 0.6934, 0.6877, 0.4411], ["O", 0.4229, 0.5157, 0.7772], ["Al", 0.5018, 0.2756, 0.6607], ["O", 0.4254, 0.3457, 0.6208], ["O", 0.5057, 0.6729, 0.5008], ["Al", 0.5442, 0.8088, 0.6168], ["N", 0.7758, 0.9523, 0.9566], ["O", 0.1979, 0.365, 0.6118], ["Al", 0.0947, 0.246, 0.6275], ["N", 0.647, 0.103, 0.4329], ["O", 0.5112, 0.9721, 0.8248], ["O", 0.5587, 0.971, 0.6037], ["Al", 0.993, 0.6683, 0.9029], ["N", 0.024, 0.7113, 0.8456], ["N", 0.4311, 0.1221, 0.6753], ["Sn", 0.895, 0.4249, 0.4923], ["Sn", 0.4305, 0.6052, 0.5566], ["Al", 0.4619, 0.8337, 0.8076], ["O", 0.522, 0.048, 0.9051], ["Sn", 0.9827, 0.8792, 0.6308], ["Al", 0.7135, 0.7398, 0.8543], ["N", 0.0606, 0.7022, 0.643], ["O", 0.4626, 0.5773, 0.3993], ["O", 0.9334, 0.4404, 0.4345], ["N", 0.9465, 0.6708, 0.738], ["Sn", 0.7078, 0.0621, 0.6596], ["Al", 0.0174, 0.9607, 0.4985], ["O", 0.6296, 0.1288, 0.9919], ["O", 0.2701, 0.2726, 0.5139], ["Al", 0.1323, 0.6793, 0.5084]]}, "definitions": "The barrier for holes is the channel's valence edge less the insulator's, and that for electrons is the insulator's conduction edge less the channel's. By our own rule, the glass's valence edge passes over one filled level for every 20 anions, which in oxides usually puts it 0.2 to 0.7 eV under the highest, and with nitrogen can put it further. Its conduction edge passes over up to as many empty levels that are spread over fewer than ten atoms.", "notes_on_the_results": {"why_null": "Most of this design's stacks have no gap, so charge can cross their interfaces and pin the line-up. The mean barriers are left null, as are those of each stack with no gap."}, "run_times": ["r²SCAN and HSE06 on the channel's crystal in our DFT code (8 atoms): 26 s on 16 vCPUs (Intel Xeon).", "melt, quench and vibrations of the glass with PET-MAD, 6 runs (121 atoms): 2,800 to 3,407 s each on 4 vCPUs (AMD EPYC).", "r²SCAN relaxation of the glass in our DFT code, 6 runs (121 atoms): 227 to 427 s each on 16 vCPUs (AMD EPYC).", "levels of the glass in our DFT code, once with HSE06 and twice with dielectric-dependent PBE0, 6 runs (121 atoms): 263 to 874 s each on 16 vCPUs (AMD EPYC, Intel Xeon).", "melt and quench of the insulator on the channel with PET-MAD, 10 runs (238 atoms): 907 to 1,417 s each on 16 vCPUs (AMD EPYC).", "r²SCAN relaxation of the stack in our DFT code, 10 runs (238 atoms): 168 to 496 s each on 16 vCPUs (AMD EPYC, Intel Xeon)."]}